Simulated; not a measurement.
{"formula": "ZnInPS", "space_group": "R3m", "property": "elastic stiffness", "method": {"name": "r²SCAN, from the stresses under strains of about 1% with the atoms relaxed, at 0 K", "program": "dft", "known_error": "In our tests of r²SCAN on semiconductors and insulators without moments, the bulk modulus was typically 6% from the measured one (167 crystals), and the shear modulus 4%, mostly too high (57)."}, "notes": ["The constants are the independent ones, in Voigt's notation, with x along a and y in the plane of a and b.", "The first three moduli are a polycrystal's, as Hill's means of Reuss's and Voigt's bounds, and they give the sound speeds and the Debye temperature. The hydrostatic bulk modulus is a single crystal's, in the limit of zero pressure. The minimum conductivity is Cahill's estimate of what vibrations alone would carry in the same solid fully disordered, at high temperature, and isn't the crystal's.", "An elastically stable crystal can still have unstable vibrations.", "The remaining notes are on the crystal's structure and ground state.", "The gap in r²SCAN is typically 20 to 30% too narrow, by our tests."], "values": {"bulk_modulus_GPa": 69.1, "shear_modulus_GPa": 32.5, "young_modulus_GPa": 84.2, "poisson_ratio": 0.3, "elastically_stable": true, "elastic_constants_GPa": {"C11": 119, "C12": 46.6, "C13": 40.0, "C33": 131, "C44": 28.2, "C14": -10.9}, "density_g_per_cm3": 4.4, "hydrostatic_bulk_modulus_GPa": 69.1, "bulk_modulus_bounds_GPa": [69.1, 69.1], "shear_modulus_bounds_GPa": [30.3, 34.7], "universal_anisotropy_index": 0.73, "bulk_over_shear_modulus": 2.13, "young_moduli_along_x_y_z_GPa": [88.1, 88.1, 112], "linear_compressibilities_along_x_y_z_per_TPa": [4.92, 4.92, 4.62], "longitudinal_sound_speed_km_per_s": 5.05, "transverse_sound_speed_km_per_s": 2.72, "mean_sound_speed_km_per_s": 3.03, "debye_temperature_K": 318, "minimum_lattice_thermal_conductivity_W_per_m_K": 0.72}, "structure": {"cell": {"a": 4.033, "c": 19.538}, "sites": [["Zn", "3a", 0, 0, 0], ["In", "3a", 0, 0, 0.4977], ["P", "3a", 0, 0, 0.1196], ["S", "3a", 0, 0, 0.6279]], "relaxed_in": "r²SCAN", "starting_structure": "a calculated one from the Alexandria database"}, "ground_state": {"method": "r²SCAN", "program": "dft", "energy_above_hull_meV_per_atom": 67, "magnetic_order": "none"}, "run_times": {"this_property": ["r²SCAN relaxation in a fixed cell for the elastic constants, 4 runs (4 atoms, 196 k-points, 4 steps): 18 to 20 s each on 4 vCPUs (AMD EPYC), summing to 74 s."]}}